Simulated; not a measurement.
{"formula": "HgBeSe2", "space_group": "I-42d", "property": "point defect", "of": {"defect": "F on Se's site"}, "method": {"name": "r²SCAN supercell at one k-point, searched from several starting structures in PBEsol, corrected for its size, and set against HSE06's band edges", "program": "VASP 6.6.1, with our DFT code for the band edges and the permittivity, and pydefect 0.10.1 for the correction"}, "notes": ["Charges from +1 to −3 were calculated, in a supercell of 48 atoms whose images lie 10.6 Å apart. There, at one mean-value k-point, away from Γ, VASP relaxed 19 defect structures with PBEsol, and then, with r²SCAN, the best at each charge that the defect held. A relaxation stops, often at its first step in the second functional, once it is predicted to gain under 4 meV more in the first or 8 meV in the second, and that gain is counted. One that runs out of steps may have up to 50 meV left. The size correction (after Kumagai and Oba) uses a static permittivity of 14.3 to 17.9 by axis.", "F₂ is taken as no richer than at 1000 K and 1 bar, and all else is at 0 K.", "Only the nearest neighbours are listed, so longer bonds may be left out.", "The remaining notes are on the crystal's structure and ground state.", "The gap in r²SCAN is typically 20 to 30% too narrow, by our tests."], "caution": "Some of these results are doubtful; see the notes after them.", "values": {"host_band_gap_eV": 1.86, "stable_charges": [1, -1], "transition_levels": [{"charges": "+1/-1", "above_valence_band_eV": 1.16, "below_conduction_band_eV": 0.7}], "formation_energy_with_fermi_level_at_valence_band_top_eV": {"+1": 0.52, "-1": 2.85, "-2": 5.21, "-3": 7.38}, "formation_energy_with_fermi_level_in_mid_gap_eV": 1.45, "growth_for_these_energies": {"favours_the_defect": "most", "chemical_potentials_from_elements_at_0_K_eV": {"F": -4.58, "Se": -0.52}, "in_equilibrium_with": ["the phases into which the crystal would decompose, in its place", "elemental Hg", "solid BeSe from the Materials Project", "solid HgSe from the Materials Project", "solid BeF₂ from the Materials Project"]}}, "structure": {"cell": {"a": 5.743, "c": 10.849}, "sites": [["Hg", "4a", 0, 0, 0], ["Be", "4b", 0, 0, 0.5], ["Se", "8d", 0.3128, 0.25, 0.125]], "relaxed_in": "r²SCAN", "starting_structure": "a calculated one from the Alexandria database"}, "ground_state": {"method": "r²SCAN", "program": "our DFT code", "energy_above_hull_meV_per_atom": 30, "magnetic_order": "none"}, "notes_on_the_results": {"notes": ["Aligned by the mean electrostatic potential, HSE06's valence-band top lies 0.29 eV below r²SCAN's, and its conduction-band bottom 0.18 eV above r²SCAN's, whose gap is 1.38 eV with the supercell's settings. These values leave out spin–orbit coupling, which narrows the ground state's gap by 0.08 eV. Unless it is said below, a deep level stays put while those edges move, so its depth changes by that edge's shift.", "The level (+1/−1) takes more than one electron at once (negative U), and there the charge 0 lies 0.32 eV higher with its electron self-trapped (and its self-interaction taken out).", "At a charge of +1, it has 2 Be at 1.62 Å, where Se had 2 Be at 2.25 Å and 2 Hg at 2.67 Å (of which 2 Hg are now 3.74 to 3.76 Å away), and lies 0.8 Å off the site. At a charge of −1, it has 2 Be at 1.61 Å, where Se had 2 Be at 2.25 Å and 2 Hg at 2.67 Å (of which 2 Hg are now 3.06 Å away), and lies 1.1 Å off the site.", "These energies put the crystal 30 meV per atom above its competing phases of other formulas, which is within the functional's error, so it is taken as level with them, which narrows the chemical potentials' range or fixes them.", "The following capture's numbers are only for information, and aren't settled, since one of its two states is never stable. At a charge of 0 the defect can capture a hole from the valence-band top, which frees 1.48 eV. The atoms then move, by 13.1 amu^½ Å in mass-weighted distance, and give 0.86 eV to phonons, so the emission peaks at 0.62 eV. Of that relaxation, 0.10 eV is the correction for the cell's size, mostly for the ions' polarisation beyond it. The motion and its forces are only those within the cell. By the forces that set off that motion, the phonons' mean energy is 17 meV, and so the Huang–Rhys factor is 51. That makes the band 0.29 eV wide at half its height in the cold, and 0.51 eV at 300 K. The two states' parabolas cross 0.11 eV up, which is the classical barrier to capture without light. Any error in HSE06's gap passes into these energies. This capture is at the level (+1/0), 1.48 eV above the valence-band top and 0.37 eV below the conduction-band bottom. That isn't among the levels above, since the state at a charge of 0 misses being stable by 0.32 eV where it comes nearest. In that state the electron traps itself. 37% of its orbital is on one Hg, with 36% in all on three Se nearby. The Hg's 3 bonds to Se, of 2.59 Å, lengthen by between 0.19 and 0.30 Å. The Hg moves 0.88 Å relative to those neighbours.", "With the Fermi level at the valence-band top, the formation energy is 2.01 eV at a charge of 0. By these runs that charge is never stable."], "on_the_method": {"known_error": "Twenty donors' levels were 0.15 eV from measured ones on average, but the seven deeper than 0.1 eV were 0.4 off and the worst 1.4; formation energies were 0.5 eV off for Schottky and Frenkel pairs, nearly all in halides, and a like calculation of neutral oxygen vacancies was 0.8 eV off."}}, "run_times": {"this_property": ["Our DFT code, r²SCAN single point (8 atoms, 75 k-points): 6 s on 4 vCPUs (AMD EPYC).", "Our DFT code, HSE06 single point with band energies (8 atoms, 75 k-points, bands at 1 k-point): 32 s on 16 vCPUs (AMD EPYC).", "Our DFT code, r²SCAN single point with band energies (8 atoms, 5×5×5 k-mesh, bands at 4 k-points): 8 s on 4 vCPUs (AMD EPYC).", "Our DFT code, r²SCAN DFPT Γ-point phonons, permittivity and Born charges with their ground state (8 atoms, 147 k-points, further k-points of its own for the field's response): 46 s on 16 vCPUs (AMD EPYC).", "pydefect, finite-size charge corrections, 26 runs: 2 s each on 4 vCPUs, summing to 52 s.", "Its runs, timed or not, include those on the perfect crystal, and any on an element, but not those behind its hull of competing phases."]}}